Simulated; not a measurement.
{"formula": "Mg2Cd3Se5", "space_group": "I-4m2", "property": "point defect", "of": {"defect": "Co on Mg's site"}, "method": {"name": "r²SCAN+rVV10 supercell at one k-point, searched from several starting structures in PBEsol, corrected for its size, and set against HSE06's band edges", "program": "VASP 6.6.1, with our DFT code for the band edges and the permittivity, and pydefect 0.10.1 for the correction", "known_error": "Twenty-nine levels of Ti to Cu, nearly all in tetrahedral semiconductors, were 0.2 eV from measured ones on average, but both in gaps of over 3.5 eV were 0.8 too high; formation energies were 0.5 eV off for Schottky and Frenkel pairs, nearly all in halides, and a like calculation of neutral oxygen vacancies was 0.8 eV off."}, "notes": ["Charges from +3 to −1 were calculated, in a supercell of 50 atoms whose images lie 9.6 Å apart. There, at one mean-value k-point, away from Γ, VASP relaxed 24 defect structures with PBEsol, and then, with r²SCAN+rVV10, the best at each charge that the defect held. A relaxation stops, often at its first step in the second functional, once it is predicted to gain under 4 meV more in the first or 8 meV in the second, and that gain is counted. One that runs out of steps may have up to 50 meV left. The size correction (after Kumagai and Oba) uses a static permittivity of 8.2 to 8.4 by axis.", "Where Co has a partly filled d or f shell, its levels are less sure, since r²SCAN misplaces such a shell.", "The remaining notes are on the crystal's structure and ground state.", "The gap in r²SCAN+rVV10 is typically 20 to 30% too narrow, by our tests."], "caution": "Some of these results are doubtful; see the notes after them.", "values": {"host_band_gap_eV": 2.25, "stable_charges": [1, 0], "transition_levels": [{"charges": "+1/0", "above_valence_band_eV": 0.14, "below_conduction_band_eV": 2.12}], "formation_energy_with_fermi_level_at_valence_band_top_eV": {"+3": 0.98, "+2": 0.28, "+1": 0.05, "0": 0.18, "-1": 2.68}, "formation_energy_with_fermi_level_in_mid_gap_eV": 0.18, "growth_for_these_energies": {"favours_the_defect": "most", "chemical_potentials_from_elements_at_0_K_eV": {"Co": 0.0, "Mg": -2.34}, "in_equilibrium_with": ["the phases into which the crystal would decompose, in its place", "elemental Co", "solid MgSe from the Materials Project", "solid Co₃Se₄ from the Materials Project"]}, "unpaired_electrons": {"+1": 4, "0": 3}}, "structure": {"cell": {"a": 4.272, "c": 30.034}, "sites": [["Mg", "4e", 0, 0, 0.4008], ["Cd", "2a", 0, 0, 0], ["Cd", "4e", 0, 0, 0.1984], ["Se", "2c", 0, 0.5, 0.25], ["Se", "4f", 0, 0.5, 0.0518], ["Se", "4f", 0, 0.5, 0.6466]], "relaxed_in": "r²SCAN+rVV10", "starting_structure": "a calculated one, made by putting other elements into a structure from the Materials Project or the Crystallography Open Database and relaxing it with the learned potential PET-OMat"}, "ground_state": {"method": "r²SCAN+rVV10", "program": "our DFT code", "energy_above_hull_meV_per_atom": 12, "magnetic_order": "none"}, "notes_on_the_results": {"notes": ["Aligned by the mean electrostatic potential, HSE06's valence-band top lies 0.30 eV below r²SCAN+rVV10's, and its conduction-band bottom 0.19 eV above r²SCAN+rVV10's, whose gap is 1.77 eV with the supercell's settings. Unless it is said below, a deep level stays put while those edges move, so its depth changes by that edge's shift.", "No negative state was found to be stable in the gap (though the crossing (0/−1) lies only 0.24 eV inside the conduction band).", "At a charge of +1, with four unpaired electrons and 76% of the atoms' spin on one Co, it has 4 Se at 2.38 Å, where Mg had 4 Se at 2.57 Å. At a charge of 0, with three unpaired electrons and 90% of the atoms' spin on one Co, it has 4 Se at 2.43 Å, where Mg had 4 Se at 2.57 Å.", "These energies put the crystal 12 meV per atom above its competing phases of other formulas, which is within the functional's error, so it is taken as level with them, which narrows the chemical potentials' range or fixes them.", "At a charge of +3 and +2, where it isn't stable, the last carriers may be the band's own, which only so small a cell holds near the defect. The level (+1/0) lies inside r²SCAN's own valence band, and would leave the gap if it moved with that edge to HSE06's. Only the nearest neighbours are listed, so longer bonds may be left out."]}, "run_times": {"this_property": ["Our DFT code, r²SCAN single point, 2 runs (10 atoms): 13 s (49 k-points) and 19 s (144 k-points) on 4 vCPUs (AMD EPYC).", "Our DFT code, r²SCAN single point with band energies, 2 runs (10 atoms, 49 k-points): 12 s (bands at 3 k-points) and 20 s (bands at 33 k-points) on 4 vCPUs (AMD EPYC).", "Our DFT code, HSE06 single point (10 atoms, 49 k-points): 53 s on 16 vCPUs (AMD EPYC).", "Our DFT code, r²SCAN single point with band energies (10 atoms, 81 k-points, bands at 4 k-points): 10 s on 4 vCPUs (Intel Xeon 6975P-C).", "Our DFT code, r²SCAN DFPT Γ-point phonons, permittivity and Born charges with their ground state (10 atoms, 81 k-points, further k-points of its own for the field's response): 3.2 min on 4 vCPUs (Intel Xeon 6975P-C).", "pydefect, finite-size charge corrections, 28 runs: 2 to 3 s each on 4 vCPUs (AMD EPYC), summing to 62 s.", "Its runs, timed or not, include those on the perfect crystal, and any on an element, but not those behind its hull of competing phases."]}}